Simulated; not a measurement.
{"formula": "Sr2CaSi2", "space_group": "Immm", "property": "relaxed structure and formation energy", "method": {"name": "r²SCAN", "program": "dft", "known_error": "On alloys and other crystals with few anions or none in our tests, it missed measured formation enthalpies by 0.05 eV per atom and volumes by 1.5% on average. Its competing phases and elements may have used any of our builds. Put on one zero, their energies agreed within 0.13 meV per atom in nine of ten, but about one magnetic run in fifty ended in another state."}, "notes": ["A learned potential took the relaxation's first steps, and DFT finished it. No distortion of lower symmetry was looked for, except any that an order of spins or orbitals brings, so the crystal may be unstable against one.", "The hull is built from a list of measured and predicted phases of these elements, in the same method. Most of those were relaxed by a learned potential and then loosely by DFT, which in a few left the potential's cell as it was.", "The states at the Fermi level are averaged over about 0.1 eV.", "The formation energy is relative to fcc Sr (ferromagnetic in r²SCAN, unlike the real metal; the moments lower that metal by about 8 meV per Sr atom), fcc Ca and diamond Si.", "Our list of phases has no other structure of this formula, so none was compared."], "values": {"formation_energy_eV_per_atom": -0.453, "energy_above_hull_meV_per_atom": 94, "cohesive_energy_eV_per_atom": 3.46, "band_gap_eV": 0.0, "states_at_fermi_level_per_eV_per_atom": 0.13, "unenhanced_sommerfeld_coefficient_mJ_per_K2_per_mol_of_atoms": 0.3, "density_g_per_cm3": 3.07, "volume_Å3_per_atom": 29.38, "magnetic_order": "none", "dimensions_of_bonding": 3, "is_polar": false, "nearest_neighbours_Å": {"Si–Si": 2.55, "Ca–Si": 3.11, "Sr–Si": 3.28}, "neighbours": {"Sr": "6 Si (4 at 3.28 and 2 at 3.48 Å), 4 Ca (2 at 3.70 and 2 at 3.79 Å) and 5 Sr (1 at 3.75 and 4 at 4.17 Å)", "Ca": "4 Si at 3.11 Å and 8 Sr (4 at 3.70 and 4 at 3.79 Å)", "Si": "1 Si at 2.55 Å, 2 Ca at 3.11 Å and 6 Sr (4 at 3.28 and 2 at 3.48 Å)"}, "lowest_mixture_of_other_formulas": [{"formula": "SrCaSi", "space_group": "Pnma", "share_of_atoms": 0.6, "formation_energy_eV_per_atom": -0.547, "structure_is_from": "the Materials Project"}, {"formula": "SrSi", "space_group": "Cmcm", "share_of_atoms": 0.4, "formation_energy_eV_per_atom": -0.547, "structure_is_from": "the Materials Project"}], "energy_above_that_mixture_meV_per_atom": 94}, "structure": {"cell": {"a": 4.735, "b": 6.582, "c": 9.427}, "sites": [["Sr", "4i", 0, 0, 0.3013], ["Ca", "2b", 0, 0.5, 0.5], ["Si", "4g", 0, 0.3062, 0]], "relaxed_in": "r²SCAN", "before_relaxation": {"source": "a calculated one from the Alexandria database", "space_group": "Immm", "cell": {"a": 4.703, "b": 6.577, "c": 9.555}, "sites": [["Sr", "4i", 0, 0, 0.2993], ["Ca", "2b", 0, 0.5, 0.5], ["Si", "4g", 0, 0.3072, 0]]}}, "notes_on_the_results": {"notes": ["No moments survive from a start with parallel spins.", "It has no gap, as the valence and conduction bands overlap, by at least 0.48 eV."]}, "run_times": {"relaxation_and_ground_state": ["The learned potential PET-MAD, first guess at the structure, which DFT may not use (5 atoms): 15 s on 4 vCPUs (AMD EPYC).", "r²SCAN single point, 4 runs (5 atoms): from 4 s (72 k-points, spin-polarised) to 21 s (648 k-points) on 4 vCPUs, summing to 44 s.", "r²SCAN relaxation (5 atoms, 256 k-points, 6 steps): 26 s on 4 vCPUs (Intel Xeon).", "r²SCAN single point with band energies, 2 runs (5 atoms, 288 k-points): 5 s (bands at 22 k-points) and 10 s (bands at 244 k-points) on 4 vCPUs (AMD EPYC).", "r²SCAN single point with band energies (5 atoms, 288 k-points, bands at 841 k-points): 11 s on 16 vCPUs (Intel Xeon).", "Together these used 9.6 vCPU-minutes."]}}